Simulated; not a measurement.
{"formula": "La3AgO6", "space_group": "P2/m", "property": "point defect", "of": {"defect": "Eu on La's site", "site": ["La", "2n", 0.3854, 0.5, 0.2258]}, "method": {"name": "HSE06 supercell at one k-point, with the atoms held where r²SCAN left them after a search in PBEsol, and corrected for its size", "program": "VASP 6.6.1, with our DFT code for the band gap and the permittivities, and pydefect 0.10.1 for the correction", "known_error": "Levels of a 4f shell weren't checked against measurement, but in r²SCAN Eu's lay 1.1 and 2.9 eV nearer the valence band, in two crystals, than an empirical model of spectra puts them."}, "notes": ["Each charge's spin was set by Hund's rule. An electron that might trap itself beside it wasn't sought.", "The remaining notes are on the crystal's structure and ground state.", "In our tests on oxides and fluorides of Cu or Ag that is beyond divalent, the gap in r²SCAN was typically 45 to 65% narrower than HSE06's, which may itself be too wide."], "caution": "Some of these results are doubtful; see the notes after them.", "values": {"stable_charges": null, "transition_levels": null}, "structure": {"cell": {"a": 3.979, "b": 5.754, "c": 6.978, "beta": 104.16}, "sites": [["Ag", "1a", 0, 0, 0], ["La", "1c", 0, 0, 0.5], ["La", "2n", 0.3854, 0.5, 0.2258], ["O", "2l", 0.5, 0.2538, 0.5], ["O", "4o", 0.1375, 0.2487, 0.8332]], "relaxed_in": "r²SCAN", "starting_structure": "a calculated one, made by putting other elements into a structure from the Materials Project or the Crystallography Open Database and relaxing it with the learned potential PET-OMat"}, "ground_state": {"method": "r²SCAN", "program": "our DFT code", "energy_above_hull_meV_per_atom": 0, "magnetic_order": "none"}, "notes_on_the_results": {"notes": ["Charges from +2 to −4 were calculated, in a supercell of 60 atoms whose images lie 10.5 Å apart. There, at one mean-value k-point, away from Γ, VASP relaxed 25 defect structures with PBEsol, and then, with r²SCAN, the best at each charge that the defect held. A relaxation stops, often at its first step in the second functional, once it is predicted to gain under 4 meV more in the first or 8 meV in the second, and that gain is counted. One that runs out of steps may have up to 50 meV left. The size correction (after Kumagai and Oba) uses a static permittivity of 15 to 22 by axis. Of two sites it is on the one that is lowest at a charge of 0, by 0.12 eV in PBEsol. Its other charges were started only there, and on another site its levels may differ.", "VASP then ran HSE06 on six of the defect's structures and on the perfect cell, with the atoms held. Those are the states that were stable in r²SCAN or might become so, with any other spin that lay lowest in PBEsol but that neither of the two could hold, and the hybrid hasn't tested any other charge. The valence-band top is the perfect cell's highest level, moved by r²SCAN's step from its k-point to the true top, and the gap of 2.5 eV is HSE06's by our DFT code.", "Its levels in HSE06 aren't settled, since not every run finished soundly.", "Counting from the valence-band top, the study from r²SCAN's energies, in the same gap, has (+1/0) at 0.63 eV.", "These further numbers aren't settled. By HSE06's own states, at +1, 0, −1 and −4, (+1/0) lies 0.00 eV above the valence-band top, and (0/−4) lies 0.28 eV below the conduction-band bottom.", "The remaining notes are on the crystal's structure and ground state.", "The crystal's relaxation began in space group P-1 with 10 atoms in the primitive cell, and ended within 0.03 Å of the higher symmetry of space group P2/m."]}, "run_times": {"this_property": ["Our DFT code, r²SCAN single point (10 atoms, 60 k-points): 18 s on 4 vCPUs (Intel Xeon).", "Our DFT code, r²SCAN single point (10 atoms, 256 k-points): 6 s on 16 vCPUs (AMD EPYC).", "Our DFT code, HSE06 single point with band energies (10 atoms, 108 k-points, bands at 4 k-points): 3.4 min on 16 vCPUs (Intel Xeon).", "Our DFT code, r²SCAN single point with band energies (10 atoms, 128 k-points, bands at 4 k-points): 22 s on 4 vCPUs (Intel Xeon).", "Our DFT code, r²SCAN DFPT Γ-point phonons, permittivity and Born charges with their ground state (10 atoms, 90 k-points, further k-points of its own for the field's response): 38 s on 16 vCPUs (AMD EPYC).", "pydefect, finite-size charge corrections, 29 runs: 1 to 3 s each on 4 vCPUs, summing to 66 s.", "Its runs, timed or not, include those on the perfect crystal, and the semilocal search for the defect's structures."]}}